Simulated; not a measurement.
{"formula": "Ti0.476Mg1.524Rh", "space_group": "I4/mmm", "property": "random alloy", "of": {"alloy": "(Ti1-xMgx)2Rh", "x": 0.762}, "method": {"name": "r²SCAN on a special quasirandom cell of 63 atoms, at 0 K and without the entropy of mixing", "program": "The DFT code, and icet 4.0 for the arrangement", "known_error": "We have no test on such alloys, and in our tests on six alloys of two metals, the mixing energy missed the measured or fitted one by 17 meV per atom on average, and by 48 in Cu–Au."}, "notes": ["Neither end member was found to have moments, and the cell was calculated without spin.", "The distances are means over each shared site's 13 nearest atoms.", "The formation energy is relative to hcp Mg, ω-Ti (lower in r²SCAN than its usual form) and fcc Rh.", "Our list of phases has no other structure of this formula, so none was compared."], "values": {"mixing_energy_meV_per_atom": 36.3, "interaction_parameter_eV_per_shared_site": 0.3, "formation_energy_eV_per_atom": -0.45, "density_g_per_cm3": 5.4, "volume_Å3_per_atom": 16.69, "volume_above_vegards_law_percent": 1.3, "mean_nearest_neighbour_distances_Å": {"Ti–Ti": 3.13, "Ti–Mg": 3.11, "Ti–Rh": 2.55, "Mg–Mg": 3.08, "Mg–Rh": 2.71}}, "structure": {"cell": {"a": 3.134, "c": 10.197}, "sites": [[{"Ti": 0.238, "Mg": 0.762}, "4e", 0, 0, 0.3544], ["Rh", "2a", 0, 0, 0]], "relaxed_in": "r²SCAN", "starting_structure": "one between the relaxed Ti2Rh and Mg2Rh, both begun in the structure of Ti2Rh, which is a calculated one from the Materials Project"}, "ground_state": {"method": "r²SCAN", "program": "dft", "energy_above_hull_meV_per_atom": 107}, "notes_on_the_results": {"notes": ["Among measured and predicted phases the hull is of MgTiRh2 (P4/mmm), Mg and Mg11Rh2 (I-43m), and lies 71 meV per atom below the end members in this structure, from which the mixing energy is taken.", "The mixing energy takes the end members on the cell's own k-points, and would be 37.0 meV per atom with them on their usual meshes. In our tests on small cells of metals, the k-points left errors of up to 4 meV per atom in the mixing energy.", "The structure is the supercell's average, in Ti2Rh's symmetry, and the atoms lie up to 0.27 Å from its sites. A learned potential took the relaxation's first steps, and DFT finished it."]}, "run_times": {"this_property": ["r²SCAN single point, 16 runs: from 2 s (3 atoms, 784 k-points, light settings) to 52 s (3 atoms, 2,016 k-points) on 4 vCPUs, summing to 3.9 min.", "r²SCAN single point (63 atoms, 96 k-points): 22 min on 16 vCPUs (AMD EPYC).", "r²SCAN relaxation, 4 runs (3 atoms): from 7 s (288 k-points, 7 steps) to 14 s (800 k-points, 7 steps) on 4 vCPUs, summing to 41 s.", "r²SCAN relaxation, 3 runs: from 11 s (3 atoms, 3,969 k-points, 9 steps) to 45 min (63 atoms, 45 k-points, 6 steps) on 16 vCPUs, summing to 46 min.", "r²SCAN single point with band energies, 2 runs (3 atoms): 4 s (972 k-points, bands at 387 k-points) and 6 s (864 k-points, bands at 349 k-points) on 4 vCPUs (AMD EPYC).", "The learned potential PET-MAD, first guess at the structure, which DFT may not use (3 atoms): 11 s on 4 vCPUs (Intel Xeon).", "The learned potential PET-MAD, relaxations of the shaken end members, with the choice of their supercell (63 atoms): 22 s on 4 vCPUs (Intel Xeon).", "icet and the learned potential PET-MAD, search for a special quasirandom structure, and its relaxation to start DFT from (63 atoms): 37 s on 4 vCPUs (Intel Xeon).", "Together these used 18 vCPU-hours.", "Its runs, timed or not, include those on its pure end members."]}}